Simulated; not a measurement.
{"formula": "In2BiSb", "space_group": "I-42d", "property": "phonon spectrum", "method": {"name": "harmonic phonons by finite displacements in r²SCAN+rVV10", "program": "The DFT code for the forces and phonopy 4.13 for the interpolation, with our own scripts for the force constants and sums", "known_error": "In our tests on crystals that r²SCAN makes metals without moments, the entropy at 298 K was typically 2% from the measured one and at worst 13% too low (13 crystals), the highest optical frequency at Γ, without any longitudinal shift, typically 4% and at worst 14% (14), and the zone's boundary wasn't tested."}, "notes": ["The force constants are from frozen waves at 4 distinct wavevectors, on a superlattice that is at least 13 Å across.", "The electrons are smeared by 0.15 eV, which weakens any anomaly that comes from the Fermi surface.", "The sums over the modes are given whether or not the crystal survives to each temperature, and leave out anharmonicity, thermal expansion and the electrons' part.", "The k-points can move a metal's low modes far: in our tests a denser mesh raised one by half in one metal, and made a large imaginary one real in another.", "An instability that the Fermi surface causes between the calculated wavevectors could be missed, as could a weak one to a uniform strain.", "The Debye temperature is that of a Debye spectrum with the same mean frequency, and can lie far from the usual one, which rests on the sound waves.", "The dispersion's lines are in the reciprocal axes of the conventional cell, and run from Γ up to the wave that doubles the primitive cell. A point with * is interpolated, which is least sure for the lowest branches, and can make a real mode imaginary.", "Wavevectors q are in the reciprocal axes of the conventional cell.", "The vibrations are calculated without spin–orbit coupling, which can shift them with such heavy atoms."], "caution": "Some of these results are doubtful; see the notes after them.", "values": {"has_imaginary_modes": false, "highest_frequency_cm-1": 175, "optical_frequencies_at_gamma_cm-1": [27, 27, 44, 44, 48, 49, 110, 110, 120, 130, 130, 147, 147, 147, 147, 162, 162, 162, 173, 174, 174], "frequencies_at_zone_boundary_cm-1": {"q = (0, 0, 1)": [26, 26, 28, 28, 32, 32, 35, 35, 75, 75, 120, 120, 144, 144, 147, 147, 150, 150, 161, 161, 170, 170, 175, 175], "q = (1/2, 1/2, 0)": [26, 26, 26, 26, 33, 33, 48, 48, 91, 91, 113, 113, 141, 141, 144, 144, 149, 149, 161, 161, 168, 168, 175, 175], "q = (1/2, 0, 1/2)": [31, 33, 36, 40, 40, 41, 48, 51, 74, 82, 103, 106, 132, 136, 144, 145, 146, 151, 163, 163, 170, 170, 174, 174]}, "dispersion_cm-1": {"(ζ, 0, 0)": {"ζ = 0": [0, 0, 0, 27, 27, 44, 44, 48, 49, 110, 110, 120, 130, 130, 147, 147, 147, 147, 162, 162, 162, 173, 174, 174], "ζ = 1/4*": [18, 24, 30, 35, 35, 42, 42, 48, 51, 104, 104, 115, 134, 134, 139, 146, 147, 149, 163, 163, 165, 171, 175, 175], "ζ = 1/2*": [30, 31, 32, 38, 40, 45, 47, 52, 72, 91, 92, 110, 130, 141, 141, 145, 147, 152, 163, 164, 167, 170, 174, 174], "ζ = 3/4*": [29, 29, 32, 34, 37, 40, 40, 44, 78, 78, 104, 115, 137, 144, 147, 148, 148, 151, 162, 165, 167, 171, 173, 173], "ζ = 1": [26, 26, 28, 28, 32, 32, 35, 35, 75, 75, 120, 120, 144, 144, 147, 147, 150, 150, 161, 161, 170, 170, 175, 175]}, "(ζ, ζ, 0)": {"ζ = 0": [0, 0, 0, 27, 27, 44, 44, 48, 49, 110, 110, 120, 130, 130, 147, 147, 147, 147, 162, 162, 162, 173, 174, 174], "ζ = 1/8*": [13, 15, 26, 28, 32, 42, 42, 48, 50, 107, 108, 117, 132, 132, 142, 147, 148, 148, 162, 162, 164, 172, 175, 175], "ζ = 1/4*": [24, 28, 31, 33, 36, 41, 45, 48, 56, 105, 107, 112, 136, 136, 138, 146, 148, 148, 161, 163, 166, 171, 175, 175], "ζ = 3/8*": [28, 28, 30, 33, 33, 35, 44, 48, 75, 102, 111, 111, 136, 140, 142, 145, 149, 149, 160, 163, 166, 170, 175, 175], "ζ = 1/2": [26, 26, 26, 26, 33, 33, 48, 48, 91, 91, 113, 113, 141, 141, 144, 144, 149, 149, 161, 161, 168, 168, 175, 175]}, "(0, 0, ζ)": {"ζ = 0": [0, 0, 0, 27, 27, 44, 44, 48, 49, 110, 110, 120, 130, 130, 147, 147, 147, 147, 162, 162, 162, 173, 174, 174], "ζ = 1/4*": [8, 8, 19, 29, 29, 42, 42, 45, 46, 111, 111, 116, 132, 133, 147, 147, 148, 149, 162, 162, 164, 174, 174, 174], "ζ = 1/2*": [17, 17, 31, 31, 34, 39, 39, 40, 41, 105, 115, 115, 137, 139, 146, 146, 149, 151, 161, 161, 168, 172, 172, 175], "ζ = 3/4*": [24, 24, 29, 30, 30, 34, 37, 37, 58, 91, 118, 118, 143, 145, 145, 145, 149, 151, 161, 161, 171, 171, 172, 175], "ζ = 1": [26, 26, 28, 28, 32, 32, 35, 35, 75, 75, 120, 120, 144, 144, 147, 147, 150, 150, 161, 161, 170, 170, 175, 175]}}, "density_of_states": {"bin_width_cm-1": 10, "percent_of_modes": [0, 1, 7, 15, 10, 1, 1, 1, 2, 3, 7, 2, 0, 6, 18, 1, 14, 11]}, "mean_frequency_cm-1": 106, "mean_frequency_by_element_cm-1": {"In": 110, "Bi": 84, "Sb": 118}, "debye_temperature_of_the_mean_frequency_K": 203, "widest_gap_cm-1": 10, "branch_groups": [{"branches": 12, "range_cm-1": [0, 120], "kinetic_energy_percent": {"In": 41, "Bi": 35, "Sb": 24}}, {"branches": 6, "range_cm-1": [130, 152], "kinetic_energy_percent": {"In": 71, "Bi": 28}}, {"branches": 6, "range_cm-1": [160, 175], "kinetic_energy_percent": {"Sb": 51, "In": 46}}], "zero_point_energy_meV_per_atom": 19.7, "vibrational_free_energy_meV_per_atom": {"50 K": 17, "100 K": 9, "200 K": -23, "298 K": -66, "600 K": -243, "1000 K": -538}, "vibrational_entropy_J_per_K_mol_atoms": {"50 K": 10.7, "100 K": 22.2, "200 K": 37.5, "298 K": 47.0, "600 K": 64.2, "1000 K": 76.9}, "isochoric_heat_capacity_J_per_K_mol_atoms": {"50 K": 12.8, "100 K": 20.0, "200 K": 23.5, "298 K": 24.3, "600 K": 24.8, "1000 K": 24.9}, "isochoric_specific_heat_at_298_K_J_per_g_K": 0.173, "mean_on_site_force_constant_N_per_m": {"In": 103, "Bi": 118, "Sb": 124}, "rms_displacement_along_one_axis_at_298_K_Å": {"In": 0.144, "Bi": 0.135, "Sb": 0.128}, "rms_displacement_along_one_axis_at_0_K_Å": {"In": 0.046, "Bi": 0.039, "Sb": 0.042}, "rms_displacement_by_axis_at_298_K_Å": {"In": {"c": 0.144, "perpendicular to c": 0.145}, "Bi": {"c": 0.135, "perpendicular to c": 0.135}, "Sb": {"c": 0.127, "perpendicular to c": 0.129}}}, "structure": {"cell": {"a": 6.619, "c": 13.223}, "sites": [["In", "8d", 0.2589, 0.25, 0.125], ["Bi", "4a", 0, 0, 0], ["Sb", "4b", 0, 0, 0.5]], "relaxed_in": "r²SCAN+rVV10", "starting_structure": "a calculated one from the Alexandria database"}, "ground_state": {"method": "r²SCAN+rVV10", "program": "dft", "energy_above_hull_meV_per_atom": 2, "magnetic_order": "none"}, "notes_on_the_results": {"notes": ["The zone's boundary is listed only where a wave doubles the cell. The softest mode there has 55% of its kinetic energy on Bi and 43% on In. Bi moves furthest.", "It's calculated as a metal, without LO–TO splitting, so if the real crystal has a gap, the top of each band of modes may be too low.", "The remaining notes are on the crystal's structure and ground state.", "The ground state's bands, in r²SCAN+rVV10, touch or overlap only slightly, and that functional can close a real gap."]}, "run_times": {"this_property": ["r²SCAN+rVV10 single point, 31 runs: from 17 s (8 atoms, 8×8×8 k-mesh) to 2.4 min (16 atoms, 256 k-points) on 16 vCPUs, summing to 41 min.", "phonopy, phonon spectrum and thermal properties from given force constants (8 atoms): 2 s on 4 vCPUs (Intel Xeon).", "phonopy, phonon density of states from given force constants (8 atoms): 3 s on 4 vCPUs (Intel Xeon).", "phonopy, phonon dispersion from given force constants (8 atoms): 1 s on 4 vCPUs (Intel Xeon).", "Together these used 11 vCPU-hours."]}}